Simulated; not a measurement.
{"formula": "Na3SbS4", "space_group": "P-42_1c", "property": "the electronic and static permittivities, Born charges and optical vibrations at Γ", "method": {"name": "a repeat of the dielectric response, starting from the crystal as relaxed in r²SCAN", "program": "VASP 6.6.1", "run_in": "r²SCAN", "the_first_calculation_was_run_in": "r²SCAN", "as_run": ["VASP calculated the response to a field from finite fields, and the vibrations at Γ from displacements in r²SCAN, for the crystal as our DFT code relaxed it."], "by_quantity": ["birefringence: r²SCAN, of the electrons alone, at long wavelengths; in size", "refractive index: r²SCAN, of the electrons alone, at long wavelengths"], "the_first_calculation_in_general": "Perturbation theory gives the electronic permittivity and, except in most magnets, the Born charges. Where it can't take the ground state's functional, another stands in. Harmonic vibrations give the ions' part. Against measurements, r²SCAN's electronic permittivity was typically 5% off (HSE06's 2%), at worst 31% high or 66% low, and the top frequency 3%. Across 120 crystals, r²SCAN's static permittivity was typically 4% off below 20, and 21% above. Our DFT code gives the electrons' response and force constants. A repeat uses VASP. Our own scripts take slopes where runs give only forces or Berry phases, impose symmetry and sum rules, find the modes, and apply Gonze and Lee's formulas.", "caveats": ["VASP's response to a field is on a fixed k-mesh, and unlike our DFT code's has no test of its own error."]}, "notes": ["VASP calculated the response to a field from finite fields, and the vibrations at Γ from displacements in r²SCAN, for the crystal as our DFT code relaxed it.", "VASP's response to a field is on a fixed k-mesh, and unlike our DFT code's has no test of its own error. We set its finite fields up to 2.5 times as strong as those from which VASP warns of tunnelling."], "structure": {"cell": {"a": 7.133, "c": 7.34}, "sites": [["Na", "2a", 0, 0, 0], ["Na", "4d", 0, 0.5, 0.0783], ["Sb", "2b", 0, 0, 0.5], ["S", "8e", 0.1702, 0.2104, 0.3191]], "relaxed_in": "r²SCAN", "starting_structure": "a measured one from the Crystallography Open Database"}, "values": {"electronic_permittivity": 4.26, "static_permittivity": 12.8, "refractive_index": 2.064, "birefringence": 0.016, "lowest_optical_vibration_at_Γ_in_cm⁻¹": 24, "highest_vibration_at_Γ_without_the_longitudinal_shift_in_cm⁻¹": 392, "highest_vibration_at_Γ_with_the_longitudinal_shift_in_cm⁻¹": 402}, "notes_on_the_results": {"notes": ["Electronic permittivity ε∞, with the ions held: 4.28 in the plane of a and b and 4.22 along c, with a mean of 4.26. Well below the gap and above the vibrations, the mean gives a refractive index of 2.064, and the birefringence is 0.016, with the lower index for a field along c.", "Born charges in e, as means over directions: Na1 +1.26, Na2 +1.18 (principal values +1.07, +1.09 and +1.38), Sb +3.07, S −1.67 (principal values −2.16, −1.45 and −1.41).", "Static permittivity, with the ions free and the cell held: 13.6 in the plane of a and b and 11.1 along c, with a mean of 12.8. Of the 8.51 that the ions add to the mean, 3.72 comes from the vibration at 57 cm⁻¹ (kinetic energy 84% Na), 1.39 from that at 195 cm⁻¹ (59% S and 34% Na) and 0.93 from that at 75 cm⁻¹ (84% Na). The polar vibrations' mean frequency, weighted by what each adds and taken over inverse squares, is 75 cm⁻¹.", "Optical vibrations at Γ, without the longitudinal shift, run from 24 to 392 cm⁻¹, and number 45. The lowest one's kinetic energy is 58% Na and 38% S, and the highest one's 72% S and 26% Sb. With the field that a long polar wave brings, the highest frequency in any direction is 402 cm⁻¹."]}, "run_times": {"this_calculation": ["VASP, r²SCAN finite-field permittivity and Born charges with their ground state (16 atoms, 4×4×4 k-mesh): 3.7 h on 16 vCPUs (Intel Xeon).", "VASP, r²SCAN forces in one displaced cell for Γ phonons, 18 runs (16 atoms, 48 k-points): 2.4 to 5.7 min each on 16 vCPUs, summing to 71 min.", "Together these used 79 vCPU-hours."]}}